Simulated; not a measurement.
{"formula": "MgHfPt2", "space_group": "P4/mmm", "property": "relaxed structure and formation energy", "method": {"name": "r²SCAN", "program": "our DFT code", "known_error": "On alloys and other crystals with few anions or none in our tests, it missed measured formation enthalpies by 0.05 eV per atom and volumes by 1.5% on average. Its competing phases and elements may have used any of our builds. Put on one zero, their energies agreed within 0.13 meV per atom in nine of ten, but about one magnetic run in fifty ended in another state."}, "notes": ["A learned potential took the relaxation's first steps, and DFT finished it. No distortion of lower symmetry was looked for, except any that an order of spins or orbitals brings, so the crystal may be unstable against one.", "The values with spin–orbit coupling rest on a further run, with no atom moved. All the others leave it out. In our tests on six compounds, our DFT code and VASP differed by 0.01 eV per atom on average in the coupling's effect on the formation energy.", "The hull is built from a list of measured and predicted phases of these elements, in the same method. Most of those were relaxed by a learned potential and then loosely by DFT, which in a few left the potential's cell as it was.", "In our tests the cohesive energies of 22 transition metals missed by 0.4 eV per atom on average, and a compound carries its elements' errors in proportion.", "The states at the Fermi level are averaged over about 0.1 eV.", "The formation energy is relative to hcp Mg, hcp Hf and fcc Pt."], "structure": {"cell": {"a": 3.271, "c": 6.469}, "sites": [["Mg", "1a", 0, 0, 0], ["Hf", "1b", 0, 0, 0.5], ["Pt", "2h", 0.5, 0.5, 0.256]], "relaxed_in": "r²SCAN", "before_relaxation": {"source": "a calculated one from the Alexandria database", "space_group": "P4/mmm", "cell": {"a": 3.327, "c": 6.332}, "sites": [["Mg", "1a", 0, 0, 0], ["Hf", "1b", 0, 0, 0.5], ["Pt", "2h", 0.5, 0.5, 0.2536]]}}, "values": {"formation_energy_eV_per_atom": -1.024, "energy_above_hull_meV_per_atom": 43, "cohesive_energy_eV_per_atom": 5.88, "band_gap_eV": 0.0, "states_at_fermi_level_per_eV_per_atom": 0.45, "unenhanced_sommerfeld_coefficient_mJ_per_K2_per_mol_of_atoms": 1.05, "density_g_per_cm3": 14.22, "volume_Å3_per_atom": 17.31, "magnetic_order": "none", "formation_energy_with_spin_orbit_eV_per_atom": -0.998, "band_gap_with_spin_orbit_eV": 0.0, "states_at_fermi_level_with_spin_orbit_per_eV_per_atom": 0.45, "dimensions_of_bonding": 3, "is_polar": false, "nearest_neighbours_Å": {"Hf–Pt": 2.8, "Mg–Pt": 2.84}, "neighbours": {"Mg": "8 Pt at 2.84 Å, 2 Hf at 3.23 Å and 4 Mg at 3.27 Å", "Hf": "8 Pt at 2.80 Å, 2 Mg at 3.23 Å and 4 Hf at 3.27 Å", "Pt": "4 Hf at 2.80 Å, 4 Mg at 2.84 Å and 6 Pt (1 at 3.16, 4 at 3.27 and 1 at 3.31 Å)"}, "lowest_mixture_of_other_formulas": [{"formula": "HfPt", "space_group": "Cmcm", "share_of_atoms": 0.5, "formation_energy_eV_per_atom": -1.221, "structure_is_from": "the Materials Project"}, {"formula": "MgPt", "space_group": "P4/mmm", "share_of_atoms": 0.5, "formation_energy_eV_per_atom": -0.912, "structure_is_by_analogy": true}], "energy_above_that_mixture_meV_per_atom": 43}, "notes_on_the_results": {"notes": ["Another structure of this formula, one from the Materials Project in space group Fm-3m, lies 33 meV per atom below the crystal. That structure has a formation energy of −1.057 eV per atom and 17.1 Å³ per atom, and is listed with 4 atoms in its primitive cell. On its own mesh of k-points, that structure's gap is zero in r²SCAN.", "No lower state came from starting with parallel spins."]}, "run_times": {"relaxation_and_ground_state": ["The learned potential PET-MAD, first guess at the structure, which DFT may not use (4 atoms): 10 s on 4 vCPUs (AMD EPYC).", "Our DFT code, r²SCAN single point, 4 runs (4 atoms): from 6 s (486 k-points, light settings) to 11 s (486 k-points, spin-polarised, light settings) on 4 vCPUs (Intel Xeon), summing to 34 s.", "Our DFT code, r²SCAN relaxation (4 atoms, 512 k-points, 5 steps): 17 s on 4 vCPUs (Intel Xeon).", "Our DFT code, r²SCAN relaxation (4 atoms, 3,072 k-points, 6 steps): 17 s on 16 vCPUs (Intel Xeon).", "Our DFT code, r²SCAN single point with band energies (4 atoms, 600 k-points, bands at 269 k-points): 17 s on 4 vCPUs (Intel Xeon).", "Our DFT code, r²SCAN single point with density of states (4 atoms, 2,000 k-points): 20 s on 4 vCPUs (Intel Xeon).", "Our DFT code, r²SCAN+SOC single point with density of states (4 atoms, 2,000 k-points): 24 s on 16 vCPUs (Intel Xeon).", "Together these used 17 vCPU-minutes."]}}